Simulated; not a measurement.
{"formula": "Cs2GdHoSe4", "space_group": "P-3m1", "property": "refractive index and optical absorption", "method": {"name": "r²SCAN+rVV10 by independent particles, moved to HSE06's gap, without excitons, local fields, phonons or spin–orbit coupling", "program": "our DFT code", "known_error": "We have no test on magnets or with 4f electrons held in the core, and in our tests on 54 other crystals with direct gaps over 1.2 eV, it missed the refractive index measured below the gap by 3% on average."}, "notes": ["Spin–orbit coupling, which is left out, may lower the onsets.", "The onsets share the error of HSE06's gap. In our tests on six semiconductors with 4f electrons in the core, HSE06's gap was narrower than the measured one, mostly an edge of absorption, by 0.35 eV on average and by up to 0.6.", "The remaining notes are on the crystal's structure and ground state.", "Ho is calculated as trivalent, with its 4f electrons held in the core, so their moment and levels are left out. Its PAW file is pslibrary's, regenerated with an added f projector that was set by agreement with VASP.", "The gap in r²SCAN+rVV10 is usually too narrow, but the 4f levels that are left out, above all Pr's and Tb's, can really lie inside a wide gap, and make the real one narrower still.", "r²SCAN+rVV10 can choose the wrong magnetic order, or give one to a crystal that really has none."], "caution": "Some of these results are doubtful; see the notes after them.", "structure": {"cell": {"a": 4.217, "c": 16.598}, "sites": [["Cs", "2d", "1/3", "2/3", 0.2515], ["Gd", "1a", 0, 0, 0], ["Ho", "1b", 0, 0, 0.5], ["Se", "2d", "1/3", "2/3", 0.5921], ["Se", "2d", "1/3", "2/3", 0.9047]], "relaxed_in": "r²SCAN+rVV10", "starting_structure": "a calculated one from the Open Quantum Materials Database"}, "values": {"refractive_index_at_long_wavelengths": 2.3, "electronic_permittivity": 5.28, "refractive_index_at_589_nm": 2.45, "refractive_index_at_589_nm_by_polarisation": {"across c": 2.48, "along c": 2.38}, "birefringence_at_long_wavelengths": 0.07, "birefringence_at_589_nm": 0.102, "abbe_number": null, "onset_of_direct_absorption_at_1_per_μm_eV": 3.23, "onset_above_band_gap_eV": 0.58, "onset_of_direct_absorption_at_10_per_μm_eV": 3.41, "direct_absorption_at_589_nm_per_μm": 0, "efficiency_of_an_ideal_solar_cell_0.5_μm_thick_by_direct_absorption_percent": 3.7}, "ground_state": {"method": "r²SCAN+rVV10", "program": "our DFT code", "energy_above_hull_meV_per_atom": 1, "magnetic_order_without_the_4f_moments_of_Ho": "antiferromagnetic"}, "notes_on_the_results": {"notes": ["Every transition is moved up by 0.46 eV, which makes the least direct gap 2.65 eV, as in HSE06. That is also its band gap.", "The transition across r²SCAN+rVV10's least direct gap is weak: its Kane energy 2|p|²/m is 0.11 eV, as a mean over polarisations (0.17 across c and 0.01 along c). That is summed over the 4 transitions within about 0.03 eV of the lowest. The first transition at that point whose mean Kane energy is 1 eV or more lies 0.63 eV higher.", "Direct absorption that is under 1 per μm, but can still matter in a thick piece, begins at the least direct gap of 2.65 eV.", "Some polarisation reaches 1 per μm at 3.04 eV, and at 3.33 eV all of them do, a spread of 0.29 eV. By axis, it is first reached at 3.18 eV across c and 3.32 eV along c.", "Up to 10 eV, the mean ε₂, smoothed by 0.1 eV, has peaks of 6.9 at 4.1 eV, 8.7 at 6.4 eV and 8.0 at 7.2 eV.", "The mean index rises by 0.1395 from 656 to 486 nm, for an Abbe number of 10.4, which doesn't count, since the crystal absorbs at or near those wavelengths.", "Sunlight (AM1.5G) offers 4.5 mA/cm² above the band gap of 2.65 eV, of which a film 500 nm thick on a mirror, with no reflection at its front, absorbs 1.7. With only the radiative loss of a perfect absorber with that gap, a film's efficiency would be 3.7%.", "In a magnet one shift for all transitions is crude, and those within an ion's own shell, which colour many such crystals, are missing. The 4f electrons of Ho are held in the core, so every transition from or to them is missing, and the real crystal can absorb light below these onsets. r²SCAN+rVV10 misplaces the f levels of Gd, so the transitions from or to them are unreliable.", "The order of its spins splits polarisations that the given structure makes alike, so the spread of the onsets is unsure, and the birefringence may owe something to that order."]}, "run_times": {"this_property": ["Our DFT code, HSE06 single point with band energies (16 atoms, 18 k-points, bands at 5 k-points, spin-polarised): 15 min on 16 vCPUs (Intel Xeon).", "Our DFT code, PBEsol+U single point (16 atoms, 6 k-points, spin-polarised): 17 s on 4 vCPUs (Intel Xeon).", "Our DFT code, HSE06 single point (16 atoms, 18 k-points, spin-polarised): 11 min on 16 vCPUs (Intel Xeon).", "Our DFT code, r²SCAN+rVV10 single point with independent-particle optics (16 atoms, 150 k-points, 234 bands, k·p interpolation between the k-points, spin-polarised): 7.0 min on 16 vCPUs (Intel Xeon).", "Our DFT code, r²SCAN+rVV10 single point with independent-particle optics (16 atoms, 150 k-points, 1 k-point for the optics, 66 empty bands, spin-polarised): 2.5 min on 16 vCPUs (Intel Xeon).", "Together these used 9.3 vCPU-hours."]}}